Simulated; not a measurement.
{"step": "Co(iPr-dad)2* → Co(CH3CH(CH3)NCHCNCH(CH3)CH3)(iPr-dad)* + H*", "covered_by": "N(CH3)2*, 3 in the cell, or 2.0 a nm²", "abbreviations": {"iPr-dad": "1,4-diisopropyl-1,4-diazabutadiene, C8H16N2"}, "face": "CoSi₂(111)", "about": "Part of a network of reactions for the thermal atomic layer deposition of CoSi2 on itself. The slab was cut from the crystal at rev-vdW-DF2's lattice (a = 5.349 Å), and is 10.7 Å thick, with its lowest 50% of atoms held and Si outermost. In rev-vdW-DF2 it had the lowest surface energy of 18 endings of 9 low-index faces that aren't polar, each in its smallest cell, at chemical potentials midway between those of the film's equilibria with its two neighbouring solids. In rev-vdW-DF2's tests of this slab with Cl, CO and an adatom, a finer k-mesh than the energies' moved an energy of adsorption by up to 0.02 eV (1.6%), a wider cell (where the site was the same) by 0.01 eV (1.2%), and more held layers by 0.09 eV (7.5%), where the percentages are of those energies' mean size.", "method": "Plane-wave PAW DFT in our DFT code. rev-vdW-DF2 made the structures and vibrations, from starts that learned potentials proposed, and r²SCAN+rVV10, optB88-vdW and RPBE are single points on those structures. optB88-vdW is close kin to rev-vdW-DF2, so their agreement shows little. RPBE has no dispersion, so it binds large fragments too weakly, to the slab and to each other. A star marks what is adsorbed. Energies are electronic, with no zero-point energy unless they say so. PET-MAD ran with D3 dispersion. The slab is Co48Si96, with its lowest 72 atoms held, in a cell of 1.49 nm² by 32.5 Å, with a dipole correction. Its k-mesh is 2×2 shifted for structures and 3×3 shifted for energies, which are extrapolated from a Gaussian smearing of 0.2 eV. Each energy had a search for lower electronic states. rev-vdW-DF2's also tested for a magnet, and the other methods have spin only where it found one. In a bond or a structure the slab's atoms are marked (s) and the layer's (l), and z is from the slab's highest atom under the layer alone. Atoms count as bonded within 1.22 times the sum of their covalent radii plus 0.1 Å, and hollows of different stacking aren't told apart. Wavenumbers are with the slab held still, so by the reduced mass the stretch of a bond to one of its atoms is too low, by up to about half where that atom is much the lighter. The layer is held still too, so the stretch of a heavy atom's bond to one of its light atoms can be several times too low. The layer's copies are spectators, and whatever the equation names is added to them. Every structure has that same count, which stay whole on the slab but are arranged anew, and its energy is taken against the layer alone, as its own search arranged it, which needn't be the lowest way. What is added can squeeze the spectators into the rest of a small cell, which can cost more than on a wide face at this coverage. Only a metal atom that is added, bare or in a complex, may bond to spectators, and not if one of its ligands is their like. Any other bond to one counts as another species, and so as another step. Whether such a layer would form, or last at a process's temperature, isn't tested here. Each reactant and product is at its lowest found, in a cell of its own with the whole layer. But Co(iPr-dad)2* was sought by landing the free molecule, so a lower form may lie behind a barrier. A path may pass through such a form, and the values still count from the given one.", "the_layer_alone_in_rev-vdW-DF2": {"copies_by_their_bonds": {"N to 1 Co and 1 Si": 3}}, "search": "The learned potential PET-MAD began 18 scans and 40 guesses with the bonds half made, tried tops in 112 further arrangements of the spectators, and refined the lowest. DFT tried 3 of its lowest paths, and a lower one may exist. Moves between sites, of the spectators too, are taken to be faster than the step.", "known_errors": ["Against 15 barriers of small molecules on Ru, Rh, Ir and NiAl, derived from measurements (three are those of functionals that match molecular beams, one of them RPBE), the mean absolute error was 0.41 eV (46% of the mean size) in rev-vdW-DF2, 0.50 (55%) in r²SCAN+rVV10, 0.35 (39%) in optB88-vdW and 0.16 (18%) in RPBE. On average rev-vdW-DF2 put the 7 from the gas 0.56 eV (77%) too low, the 5 splittings on the surface 0.29 eV (31%) too low and the 3 recombinations 0.28 eV (22%) too high. In rev-vdW-DF2, 29 differences between them of over 0.2 eV (0.87 on average) were 58% off, and 86% had the right sign. So rev-vdW-DF2 missed our pass mark (0.2 eV and 25%, with differences under 50% off and 85% right in sign). RPBE met it. Trends between faces are barely tested. No measured case had a halogen, a precursor or a large ligand, or was on Mo or a silicide.", "In all 26 whole reactions that were checked against tabulated enthalpies (of metal halides, carbonyls and RuO₄), all four methods put the way from the gaseous precursor to the film too far uphill, by a mean 1.6 to 1.9 eV a molecule (47% to 57% of the mean size). Their spread doesn't show this error, and how it's shared among the steps is unknown.", "That check is of clean faces. Among spectators only two values were checked, water's binding among O on Ru and CO's barrier to burning among O on Rh (with 0.44 of a layer, against the measured 0.5), and the mean absolute error was 0.18 eV (20% of the mean size) in rev-vdW-DF2, 0.33 (37%) in r²SCAN+rVV10, 0.18 (21%) in optB88-vdW and 0.27 (30%) in RPBE. These are too few for a pass.", "A lower arrangement may exist. A fragment that is no step's reactant has seldom had such a start.", "Of 161 random states and tops on covered faces, a search twice as long from another seed found one lower by over 0.1 eV for 29 (18%), by 1.12 eV at most, and only a higher one for 25. It found one for 1 of the 2 that had none.", "In 14 random cases with no spin in the narrower cells, VASP's r²SCAN+rVV10 gave the saddles' heights over their two ends within 0.008 eV of this program's on average (1.0% of their mean size), and 0.04 eV at worst."], "outcome": "The top is a saddle that was converged on DFT's forces, with a negative curvature along its mode. DFT relaxations from its two sides gave the structures before and after it. Those could stop at 0.05 eV/Å, so either may be a shelf and no true minimum.", "top_above_the_reactants_eV": {"covered": {"rev-vdW-DF2": 0.81, "r²SCAN+rVV10": 1.05, "optB88-vdW": 0.97, "RPBE": 1.45, "range": "0.64 eV, 60% of their mean size (0.24 eV without RPBE)"}, "clean": {"rev-vdW-DF2": 0.79, "r²SCAN+rVV10": 0.85, "optB88-vdW": 0.92, "RPBE": 0.95}}, "top_above_the_free_molecule_eV": {"covered": {"rev-vdW-DF2": -0.31, "r²SCAN+rVV10": -0.17, "optB88-vdW": -0.53, "RPBE": 2.49, "range": "3.02 eV, 345% of their mean size (0.36 eV without RPBE)", "signs": "differ, but only by RPBE's"}, "clean": {"rev-vdW-DF2": -0.71, "r²SCAN+rVV10": -0.59, "optB88-vdW": -0.78, "RPBE": 1.35}}, "rise_of_the_top_from_the_clean_face_eV": {"rev-vdW-DF2": 0.4, "r²SCAN+rVV10": 0.42, "optB88-vdW": 0.25, "RPBE": 1.14, "range": "0.89 eV, 161% of their mean size (0.17 eV without RPBE)", "signs": "agree"}, "rates": {"about": "By transition-state theory, at kT/h over the highest in free energy of the top and the two sides, with no tunnelling, diffusion or count of equivalent paths. Where two fragments meet, a constant is per site, and is to be multiplied by both coverages. The adsorbate's atoms vibrate harmonically on a rigid slab, with imaginary modes and those under 50 cm⁻¹ raised to that, which understates the entropy of what is loosely bound. They leave out the layer's own vibrations and the entropy of its arrangements. The products apart have no energy here, so no rise to them is counted.", "°C": [200, 300, 400], "forward": {"rev-vdW-DF2_zero_point_change_to_the_top_eV": -0.16, "rev-vdW-DF2_prefactor_over_the_top_at_300_°C_per_s": "8.2e+11", "log10_rate_constant_per_s": {"rev-vdW-DF2": [5.0, 6.2, 7.1], "r²SCAN+rVV10": [2.4, 4.1, 5.3], "optB88-vdW": [3.2, 4.8, 5.9], "RPBE": [-1.8, 0.6, 2.3], "range": [6.8, 5.6, 4.8], "range_without_RPBE": [2.6, 2.1, 1.8]}}, "from_the_gas": {"about": "Of an ideal gas that is trapped at every collision, and then either leaves or takes this step, on 15 sites a nm². It assumes a free way to where the path begins, which may be a ready hole in the layer, so the real chance may be orders of magnitude lower.", "collisions_per_site_and_s_at_10_Pa": [4400.0, 4000.0, 3700.0], "log10_chance_per_collision_if_the_way_in_is_free": {"rev-vdW-DF2": [-3.9, -4.6, -5.0], "r²SCAN+rVV10": [-5.4, -5.8, -6.0], "optB88-vdW": [-1.6, -2.7, -3.4], "RPBE": [-33.8, -29.2, -26.0], "range": [32.2, 26.5, 22.6], "range_without_RPBE": [3.8, 3.1, 2.6]}}}, "in_rev-vdW-DF2": {"apart": {"Co(iPr-dad)2*": "no bond to the slab"}, "along_the_path": {"before": {"eV_against_the_top_on_the_structures_mesh": -0.43, "parting_C41–H42_Å": 1.11, "bonded": "C to 1 Si"}, "top": {"eV_against_the_top_on_the_structures_mesh": 0.0, "parting_C41–H42_Å": 1.34, "bonded": "C to 1 Si; H to 1 Co"}, "after": {"eV_against_the_top_on_the_structures_mesh": -0.74, "parting_C41–H42_Å": 2.72, "bonded": "C to 1 Si; H to 1 Co and 1 Si"}}, "at_the_top": {"bonds_to_the_slab_Å": {"C41–Si(s)": [2.0], "H42–Co(s)": [1.78]}, "own_bonds_Å": {"C2–C6": 1.53, "C6–C8": 1.53, "Co1–N12": 1.84, "C6–N12": 1.48, "N12–C13": 1.35, "C13–C15": 1.4, "Co1–N17": 1.88, "C15–N17": 1.34, "N17–C18": 1.47, "C18–C20": 1.53, "C18–C24": 1.53, "C28–C32": 1.53, "C32–C34": 1.53, "Co1–N38": 1.86, "C32–N38": 1.48, "N38–C39": 1.3, "C39–C41": 1.47, "C41–H42": 1.34, "Co1–N43": 1.85, "C41–N43": 1.39, "N43–C44": 1.46, "C44–C46": 1.53, "C44–C50": 1.52}, "bader_charge_e": -0.46, "bader_charges_e": {"Co1": 0.95, "C2": 0.02, "C6": 0.35, "C8": 0.01, "N12": -1.03, "C13": 0.42, "C15": 0.44, "N17": -1.07, "C18": 0.35, "C20": 0.02, "C24": 0.02, "C28": 0.03, "C32": 0.33, "C34": 0.0, "N38": -1.09, "C39": 0.54, "C41": -0.17, "N43": -0.99, "C44": 0.34, "C46": 0.01, "C50": 0.02}, "work_function_eV": {"the_layer_alone": 3.8, "with_it": 3.35}, "wavenumbers_cm-1": "536i 33 36 42 48 54 57 70 72 73 84 93 114 116 125 137 150 156 176 186 204 224 233 235 244 245 248 253 270 273 279 287 301 320 338 339 358 390 396 407 420 431 473 487 500 514 535 556 578 593 623 628 678 706 710 748 797 825 837 856 858 869 889 901 902 903 919 923 927 928 935 941 993 1004 1023 1067 1088 1096 1104 1109 1112 1117 1123 1132 1141 1151 1156 1158 1161 1213 1223 1264 1272 1272 1288 1292 1308 1315 1331 1333 1336 1340 1343 1346 1354 1356 1362 1364 1368 1417 1419 1420 1423 1425 1426 1430 1431 1434 1439 1440 1445 1446 1448 1450 1456 1460 1473 1521 2851 2876 2922 2923 2926 2931 2941 2943 2945 2949 2957 2973 2987 2994 2995 3000 3000 3002 3002 3008 3011 3011 3013 3015 3017 3020 3021 3021 3030 3092 3111", "to_the_nearest_spectators_Å": ["H29–H(l) 2.04", "H36–H(l) 2.44", "H52–C(l) 2.71"], "structure_Å": "Co1 0.00 0.00 4.56; C2 -2.21 3.52 5.42; H3 -2.91 4.07 4.78; H4 -1.51 4.25 5.86; H5 -2.78 3.04 6.24; C6 -1.48 2.48 4.57; H7 -2.25 1.88 4.05; C8 -0.60 3.13 3.50; H9 0.16 3.78 3.98; H10 -1.21 3.74 2.81; H11 -0.09 2.37 2.90; N12 -0.68 1.51 5.35; C13 0.00 1.93 6.44; H14 -0.14 2.92 6.87; C15 0.90 0.98 6.92; H16 1.42 1.08 7.87; N17 1.02 -0.10 6.13; C18 1.78 -1.28 6.56; H19 2.77 -1.24 6.05; C20 2.05 -1.35 8.07; H21 2.69 -0.53 8.42; H22 2.57 -2.30 8.30; H23 1.11 -1.33 8.64; C24 1.07 -2.55 6.08; H25 1.70 -3.43 6.25; H26 0.12 -2.68 6.63; H27 0.84 -2.49 5.01; C28 -2.99 -2.04 4.60; H29 -2.99 -2.73 3.74; H30 -2.16 -2.33 5.27; H31 -3.94 -2.15 5.14; C32 -2.81 -0.60 4.12; H33 -2.80 0.05 5.00; C34 -3.95 -0.17 3.19; H35 -3.80 0.86 2.82; H36 -4.04 -0.82 2.31; H37 -4.90 -0.20 3.74; N38 -1.47 -0.45 3.51; C39 -1.20 -0.84 2.30; H40 -1.96 -1.29 1.64; C41 0.20 -0.68 1.89; H42 0.07 0.38 1.09; N43 0.96 -0.37 3.02; C44 2.40 -0.21 2.84; H45 2.57 0.04 1.77; C46 3.13 -1.53 3.10; H47 4.18 -1.45 2.77; H48 2.67 -2.36 2.53; H49 3.12 -1.79 4.17; C50 2.97 0.93 3.67; H51 2.82 0.76 4.74; H52 4.05 1.02 3.47; H53 2.49 1.88 3.40; Si(s) 0.74 -1.44 0.12; Co(s) -0.39 0.59 -0.62; H(l) -2.70 -4.41 2.61; H(l) -4.66 -3.08 1.65; C(l) 5.73 2.73 2.22"}}, "notes": ["In RPBE the reactant lies above the free molecule at this structure, so barriers and rates from that state mean little there."], "doubts": ["The barrier to getting through the layer from the gas has no estimate here, and may be what limits this step."], "run_times": ["a search for a fragment's layers with the learned potential PET-MAD (234 atoms): 5,157 s on 16 vCPUs (AMD EPYC).", "anneals by molecular dynamics, and relaxations with a learned potential, and not DFT (171 atoms): 37 s on one shared H100.", "relaxations with a learned potential, and not DFT (171 atoms): 1 s on one shared H100.", "rev-vdW-DF2 relaxation of a slab in our DFT code, 4 runs (171 atoms): 113 to 243 s each on 16 vCPUs (AMD EPYC, Intel Xeon).", "rev-vdW-DF2 single point on a slab in our DFT code, with a search for lower electronic states, 3 runs (171 atoms): 74 to 1,083 s each on 16 vCPUs (AMD EPYC, Intel Xeon).", "a search for a fragment's poses with the learned potential PET-MAD (197 atoms): 2,518 s on 16 vCPUs (AMD EPYC).", "a search for a step's saddles with the learned potential PET-MAD, 2 runs (197 to 224 atoms): 3,200 to 6,466 s each on 16 vCPUs (AMD EPYC).", "a search for a fragment's poses among spectators with the learned potential PET-MAD (224 atoms): 1,094 s on 16 vCPUs (AMD EPYC).", "rev-vdW-DF2 search for a saddle and its ends in our DFT code, with the learned potential PET-MAD choosing the steps (224 atoms): 4,953 s on 16 vCPUs (Intel Xeon).", "r²SCAN+rVV10 single point on a slab in our DFT code, with a search for lower electronic states (171 atoms): 585 s on 16 vCPUs (Intel Xeon).", "optB88-vdW single point on a slab in our DFT code, with a search for lower electronic states (171 atoms): 96 s on 16 vCPUs (AMD EPYC).", "RPBE single point on a slab in our DFT code, with a search for lower electronic states (171 atoms): 154 s on 16 vCPUs (Intel Xeon).", "rev-vdW-DF2 single point on a slab in our DFT code, with a search for lower electronic states (224 atoms): 756 s on 32 vCPUs (Intel Xeon).", "r²SCAN+rVV10 single point on a slab in our DFT code, with a search for lower electronic states (224 atoms): 294 s on 32 vCPUs (AMD EPYC).", "optB88-vdW single point on a slab in our DFT code, with a search for lower electronic states (224 atoms): 94 s on 32 vCPUs (Intel Xeon).", "RPBE single point on a slab in our DFT code, with a search for lower electronic states (224 atoms): 76 s on 32 vCPUs (AMD EPYC).", "rev-vdW-DF2 force constants of an adsorbate by finite differences in our DFT code, 9 runs (224 atoms): 1,149 to 4,436 s each on 16 vCPUs (AMD EPYC, Intel Xeon)."]}